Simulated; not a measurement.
{"material": "ScPd on InAlAs₂(001)", "family": "metallic compounds on III–V and II–VI semiconductors", "design": {"semiconductor": "InAlAs2", "face": "(001)", "contact": "ScPd"}, "name": "ScPd on InAlAs₂(001)", "semiconductor": "InAlAs2", "semiconductor_face": "(001)", "contact": "ScPd", "contact_structure": "relaxed from COD 1523179", "contact_space_group": "Pm-3m", "spin": "none, so any magnetic order is left out", "terminating_element": null, "segregated_element": null, "method": "Periodic cells of alternating semiconductor and contact, each with two interfaces and its own orientation of the contact, which takes the strain. The learned potential PET-MAD chose each cell's endings and arrangement. Our DFT code then relaxed all but the semiconductor's middle in r²SCAN (PAW, 480 eV). A barrier joins r²SCAN's Fermi level to the bulk's HSE06 band edges through the electrostatic potential in that middle, with spin–orbit coupling in the valence edge. It and the interface energy are means of the cell's two interfaces. The interface energy is against the bulk semiconductor and the strained contact, whose strain energy is the learned potential's, at the chemical potentials given, which are in the middle of any range that is left free, and against the pure element for any added atoms. That with no reservoir has each cell at the potentials that favour it least, of those that the two crystals allow with the difference between the two mixed elements held as given. A relaxation has settled once its forces are under 0.12 eV/Å and the next step promises under 0.03 eV, or once they are under 0.35 eV/Å and two steps have gained under 0.03 eV.", "check_against_measurements": {"summary": "This method failed its comparison with measurements on such contacts. Against 47 published barriers of cleanly laid contacts on III–V crystals, nearly all pure metals and two on an antimony-covered face, it was 0.30 eV off (root mean square), and 0.19 eV too low on average. The difference between two contacts on one crystal was 0.22 eV off, which is worse than the 0.17 eV of predicting none, though the difference between two semiconductors under one metal did beat that. These compounds, the ordered alloys and interface energies are unchecked. So these values are this method's, and aren't known to be a real contact's.", "properties": {}}, "notes": ["arsenic's chemical potential is against its layers as r²SCAN relaxed them, which lie much further apart than in grey arsenic", "every interface is clean and at 0 K; the search lets the outer 3 to 4 Å of each crystal mix, which for a reactive metal can take up most or all of the contact, as that may be only 11 Å thick", "the search is short and can miss the lowest arrangement, and the barriers have no image lowering or band bending", "the k-mesh is shifted to leave out the zone's centre, so states at a band's very edge aren't sampled; a negative barrier means that the Fermi level lies in the band, and its size is rough", "VASP supplied the band edges' small steps from the k-mesh to the true extrema, and the spin–orbit shift", "the two mixed elements' chemical potentials differ as the energies of formation of InAs and AlAs do, or as nearly as the contact allows", "InAlAs₂ is an ordered crystal, which stands for the alloy with equal parts"], "caution": "Some of these results are doubtful; see the notes after them.", "electron_barrier_eV": 0.32, "hole_barrier_eV": 1.04, "hse06_band_gap_eV": 1.36, "interface_energy_J_per_m2": 0.03, "interface_energy_with_no_reservoir_J_per_m2": 0.55, "values_are": "means over the cells", "cells_without_a_result": 0, "barrier_standard_error_eV": 0.1, "barrier_standard_error_is": "from the 0.14 eV by which such a contact's cells usually scatter", "chemical_potentials_against_the_elements_eV": {"In": -0.37, "Al": -0.85, "As": -0.37, "Sc": -0.93, "Pd": -0.93}, "cells": [{"contact_face": "(100)", "contact_strains_percent": [-0.2, -0.2], "area_angstrom2": 86.3, "formula": "Al20As47In21Pd32Sc37", "electron_barrier_eV": 0.37, "hole_barrier_eV": 0.99, "interface_energy_J_per_m2": 0.04, "k_mesh": [4, 4, 1], "largest_force_eV_per_angstrom": 0.097, "relaxation_settled": true, "thickest_mixed_layer_angstrom": 1.6, "contact_atoms": 69, "contact_atoms_over_3.6_angstrom_from_the_semiconductors": 37, "structure_from_the_learned_potential": {"lattice_angstrom": [[4.156, 8.311, 0.0], [-8.311, 4.156, 0.0], [-1.941, -4.385, 40.579]], "species": ["Pd", "Pd", "Pd", "Pd", "Pd", "Pd", "Pd", "Pd", "As", "Sc", "Sc", "Sc", "Sc", "Sc", "Sc", "Sc", "As", "As", "As", "As", "As", "In", "In", "In", "In", "In", "As", "As", "As", "As", "As", "Al", "Al", "Al", "Al", "Al", "As", "As", "As", "As", "As", "In", "In", "In", "In", "In", "As", "As", "As", "As", "As", "Al", "Al", "Al", "Al", "Al", "As", "As", "As", "As", "As", "In", "In", "In", "In", "In", "As", "As", "As", "As", "As", "Al", "Al", "Al", "Al", "Al", "As", "As", "As", "As", "As", "In", "In", "In", "In", "In", "As", "As", "As", "As", "As", "Al", "Al", "Al", "Al", "Al", "As", "As", "As", "As", "As", "Sc", "Sc", "Sc", "In", "Sc", "Sc", "Sc", "As", "Pd", "Pd", "Pd", "Pd", "Pd", "Pd", "Pd", "Pd", "Sc", "Sc", "Sc", "Sc", "Sc", "Sc", "Sc", "Sc", "Pd", "Pd", "Pd", "Pd", "Pd", "Pd", "Pd", "Pd", "Sc", "Sc", "Sc", "Sc", "Sc", "Sc", "Sc", "Sc", "Pd", "Pd", "Pd", "Pd", "Pd", "Pd", "Pd", "Pd", "Sc", "Sc", "Sc", "Sc", "Sc", "Sc", "Sc", "Sc"], "cartesian_positions_angstrom": [[-2.706, 7.805, -15.564], [-4.492, 4.092, -15.485], [-3.59, 11.106, -15.53], [0.864, 8.981, -15.709], [-1.49, 4.856, -15.383], [1.431, 5.661, -15.28], [-5.742, 6.941, -15.215], [-0.424, 1.897, -15.283], [-1.39, 10.45, -14.031], [2.676, 7.864, -14.104], [-3.43, 5.904, -13.681], [-2.832, 2.624, -13.726], [-0.599, 7.713, -13.687], [-4.288, 9.056, -13.464], [0.37, 3.832, -13.33], [-6.631, 4.575, -13.402], [-5.598, 6.878, -12.523], [-0.713, 1.383, -12.499], [1.539, 6.137, -12.55], [-2.003, 4.477, -11.894], [-2.244, 8.478, -11.749], [-2.068, 10.802, -10.377], [-6.169, 5.484, -10.251], [-1.96, 2.368, -10.214], [-2.187, 6.457, -10.111], [2.073, 6.253, -10.029], [0.008, 10.388, -8.732], [0.114, 2.098, -8.655], [-4.072, 10.422, -8.616], [-4.237, 6.179, -8.553], [-0.061, 6.248, -8.562], [-4.12, 4.102, -7.246], [-4.183, 8.301, -7.264], [-0.023, 0.037, -7.242], [0.033, 4.144, -7.236], [-0.003, 8.355, -7.267], [-6.227, 4.144, -5.922], [-6.223, 8.323, -5.897], [2.06, 8.325, -5.911], [-2.05, 4.138, -5.909], [-2.09, 8.318, -5.934], [-2.078, 10.389, -4.298], [-6.233, 6.233, -4.298], [2.078, 6.233, -4.298], [-2.078, 2.078, -4.298], [-2.078, 6.233, -4.298], [-4.156, 2.078, -2.695], [-4.156, 6.233, -2.695], [-4.156, 10.389, -2.695], [0.0, 2.078, -2.695], [0.0, 6.233, -2.695], [-4.156, 4.156, -1.348], [-4.156, 8.311, -1.348], [0.0, 0.0, -1.348], [0.0, 4.156, -1.348], [0.0, 8.311, -1.348], [-6.233, 4.156, 0.0], [-6.233, 8.311, 0.0], [2.078, 8.311, 0.0], [-2.078, 4.156, 0.0], [-2.078, 8.311, 0.0], [-2.078, 10.389, 1.603], [-6.233, 6.233, 1.603], [2.078, 6.233, 1.603], [-2.078, 2.078, 1.603], [-2.078, 6.233, 1.603], [-4.156, 2.078, 3.206], [-4.156, 6.233, 3.206], [-4.156, 10.389, 3.206], [0.0, 2.078, 3.206], [0.0, 6.233, 3.206], [-4.156, 4.156, 4.554], [-4.156, 8.311, 4.554], [0.0, 0.0, 4.554], [0.0, 4.156, 4.554], [0.0, 8.311, 4.554], [-6.242, 4.157, 5.881], [-6.241, 8.363, 5.961], [2.085, 8.276, 5.889], [-2.067, 4.091, 5.942], [-2.081, 8.338, 5.89], [-2.062, 6.241, 7.428], [-6.289, 6.224, 7.468], [-2.115, 10.418, 7.49], [-2.056, 1.97, 7.538], [2.125, 6.3, 7.6], [-4.161, 6.21, 8.979], [-0.035, 10.318, 9.087], [-0.039, 6.317, 9.134], [0.016, 1.885, 9.182], [-4.089, 10.448, 9.24], [-0.015, 4.102, 10.222], [-3.971, 4.144, 10.285], [-4.283, 8.249, 10.341], [-0.419, 8.356, 10.556], [-7.973, 4.076, 10.836], [1.945, 4.156, 11.638], [-1.958, 4.181, 11.686], [-5.685, 4.009, 11.997], [-2.509, 7.964, 12.098], [0.822, 8.612, 12.686], [-0.25, 6.101, 12.917], [-6.969, 6.034, 13.164], [-3.647, 5.56, 13.375], [3.369, 7.845, 13.502], [-1.418, 10.045, 13.545], [-4.737, 8.814, 13.599], [-2.091, 2.472, 13.699], [0.381, 4.052, 14.483], [-2.539, 7.742, 15.116], [-4.34, 3.491, 15.338], [-1.851, 4.88, 15.243], [-5.391, 6.679, 15.366], [0.587, 8.83, 15.335], [-3.394, 10.658, 15.399], [1.957, 5.908, 15.409], [-0.207, 1.528, 15.513], [-2.396, 2.622, 16.953], [2.827, 7.855, 16.879], [-6.486, 4.545, 16.858], [-1.348, 9.754, 16.907], [-0.366, 6.664, 16.734], [0.817, 3.609, 17.03], [-4.42, 8.798, 16.977], [-3.504, 5.741, 16.987], [-1.319, 4.671, 18.618], [-0.262, 1.542, 18.558], [-5.506, 6.687, 18.645], [-4.489, 3.575, 18.639], [0.711, 8.763, 18.516], [1.757, 5.754, 18.527], [-3.433, 10.884, 18.581], [-2.362, 7.738, 18.681], [-2.382, 2.57, 20.222], [2.809, 7.779, 20.189], [-6.533, 4.64, 20.255], [-1.353, 9.83, 20.226], [-0.298, 6.728, 20.192], [0.746, 3.612, 20.213], [-4.472, 8.78, 20.266], [-3.411, 5.667, 20.299], [-1.351, 4.658, 21.871], [-0.322, 1.516, 21.788], [-5.404, 6.654, 21.942], [-4.451, 3.627, 21.908], [0.749, 8.826, 21.826], [1.79, 5.722, 21.791], [-3.477, 10.883, 21.818], [-2.427, 7.727, 21.951], [-2.343, 2.497, 23.567], [2.796, 7.713, 23.588], [-6.675, 4.639, 23.632], [-1.381, 9.884, 23.468], [-0.257, 6.794, 23.505], [0.81, 3.596, 23.361], [-4.476, 8.861, 23.634], [-3.391, 5.622, 23.699]]}, "structure_relaxed_in_r2scan": {"lattice_angstrom": [[4.156, 8.311, 0.0], [-8.311, 4.156, 0.0], [-1.968, -4.371, 40.597]], "species": ["Pd", "Pd", "Pd", "Pd", "Pd", "Pd", "Pd", "Pd", "As", "Sc", "Sc", "Sc", "Sc", "Sc", "Sc", "Sc", "As", "As", "As", "As", "As", "In", "In", "In", "In", "In", "As", "As", "As", "As", "As", "Al", "Al", "Al", "Al", "Al", "As", "As", "As", "As", "As", "In", "In", "In", "In", "In", "As", "As", "As", "As", "As", "Al", "Al", "Al", "Al", "Al", "As", "As", "As", "As", "As", "In", "In", "In", "In", "In", "As", "As", "As", "As", "As", "Al", "Al", "Al", "Al", "Al", "As", "As", "As", "As", "As", "In", "In", "In", "In", "In", "As", "As", "As", "As", "As", "Al", "Al", "Al", "Al", "Al", "As", "As", "As", "As", "As", "Sc", "Sc", "Sc", "In", "Sc", "Sc", "Sc", "As", "Pd", "Pd", "Pd", "Pd", "Pd", "Pd", "Pd", "Pd", "Sc", "Sc", "Sc", "Sc", "Sc", "Sc", "Sc", "Sc", "Pd", "Pd", "Pd", "Pd", "Pd", "Pd", "Pd", "Pd", "Sc", "Sc", "Sc", "Sc", "Sc", "Sc", "Sc", "Sc", "Pd", "Pd", "Pd", "Pd", "Pd", "Pd", "Pd", "Pd", "Sc", "Sc", "Sc", "Sc", "Sc", "Sc", "Sc", "Sc"], "cartesian_positions_angstrom": [[-2.711, 7.788, -15.578], [-4.51, 4.069, -15.47], [-3.56, 11.112, -15.506], [0.918, 8.991, -15.74], [-1.483, 4.806, -15.394], [1.42, 5.589, -15.235], [-5.718, 6.93, -15.198], [-0.357, 1.826, -15.288], [-1.417, 10.523, -13.893], [2.658, 7.833, -14.109], [-3.414, 5.883, -13.699], [-2.824, 2.617, -13.762], [-0.616, 7.859, -13.739], [-4.246, 9.057, -13.481], [0.361, 3.804, -13.31], [-6.64, 4.639, -13.448], [-5.565, 6.884, -12.49], [-0.723, 1.33, -12.453], [1.493, 6.143, -12.54], [-2.017, 4.437, -11.87], [-2.243, 8.479, -11.708], [-2.056, 10.827, -10.416], [-6.191, 5.5, -10.249], [-1.965, 2.321, -10.222], [-2.184, 6.434, -10.119], [2.065, 6.271, -10.03], [0.006, 10.388, -8.711], [0.102, 2.09, -8.619], [-4.067, 10.42, -8.619], [-4.242, 6.182, -8.55], [-0.069, 6.241, -8.544], [-4.119, 4.106, -7.25], [-4.18, 8.307, -7.274], [-0.029, 0.024, -7.241], [0.034, 4.137, -7.231], [-0.005, 8.355, -7.268], [-6.229, 4.144, -5.909], [-6.219, 8.323, -5.884], [2.057, 8.32, -5.894], [-2.053, 4.143, -5.892], [-2.09, 8.32, -5.92], [-2.078, 10.389, -4.298], [-6.233, 6.233, -4.298], [2.078, 6.233, -4.298], [-2.078, 2.078, -4.298], [-2.078, 6.233, -4.298], [-4.156, 2.078, -2.695], [-4.156, 6.233, -2.695], [-4.156, 10.389, -2.695], [0.0, 2.078, -2.695], [0.0, 6.233, -2.695], [-4.156, 4.156, -1.348], [-4.156, 8.311, -1.348], [0.0, 0.0, -1.348], [0.0, 4.156, -1.348], [0.0, 8.311, -1.348], [-6.233, 4.156, 0.0], [-6.233, 8.311, 0.0], [2.078, 8.311, 0.0], [-2.078, 4.156, 0.0], [-2.078, 8.311, 0.0], [-2.078, 10.389, 1.603], [-6.233, 6.233, 1.603], [2.078, 6.233, 1.603], [-2.078, 2.078, 1.603], [-2.078, 6.233, 1.603], [-4.156, 2.078, 3.206], [-4.156, 6.233, 3.206], [-4.156, 10.389, 3.206], [0.0, 2.078, 3.206], [0.0, 6.233, 3.206], [-4.156, 4.156, 4.554], [-4.156, 8.311, 4.554], [0.0, 0.0, 4.554], [0.0, 4.156, 4.554], [0.0, 8.311, 4.554], [-6.239, 4.153, 5.873], [-6.24, 8.359, 5.946], [2.084, 8.279, 5.88], [-2.07, 4.098, 5.932], [-2.079, 8.342, 5.879], [-2.06, 6.248, 7.432], [-6.298, 6.219, 7.47], [-2.102, 10.416, 7.498], [-2.056, 1.973, 7.54], [2.122, 6.297, 7.595], [-4.166, 6.215, 8.965], [-0.024, 10.312, 9.093], [-0.038, 6.329, 9.117], [0.012, 1.889, 9.174], [-4.091, 10.447, 9.215], [-0.016, 4.11, 10.207], [-3.981, 4.151, 10.284], [-4.28, 8.25, 10.338], [-0.421, 8.359, 10.586], [-7.998, 4.058, 10.849], [1.944, 4.228, 11.6], [-1.959, 4.206, 11.657], [-5.699, 4.051, 11.969], [-2.505, 7.982, 12.066], [0.799, 8.611, 12.709], [-0.238, 6.089, 12.934], [-6.991, 6.112, 13.082], [-3.665, 5.558, 13.399], [3.369, 7.863, 13.459], [-1.436, 10.104, 13.567], [-4.73, 8.838, 13.595], [-2.077, 2.506, 13.702], [0.349, 4.004, 14.506], [-2.567, 7.76, 15.099], [-4.285, 3.474, 15.352], [-1.838, 4.947, 15.21], [-5.454, 6.692, 15.332], [0.612, 8.796, 15.342], [-3.432, 10.642, 15.368], [1.938, 5.83, 15.424], [-0.178, 1.481, 15.479], [-2.38, 2.595, 16.949], [2.828, 7.834, 16.841], [-6.475, 4.528, 16.814], [-1.351, 9.761, 16.895], [-0.382, 6.693, 16.758], [0.811, 3.6, 17.049], [-4.417, 8.787, 16.955], [-3.515, 5.737, 16.954], [-1.344, 4.669, 18.641], [-0.251, 1.518, 18.543], [-5.492, 6.68, 18.636], [-4.471, 3.588, 18.63], [0.708, 8.764, 18.519], [1.762, 5.751, 18.52], [-3.422, 10.896, 18.56], [-2.362, 7.743, 18.69], [-2.38, 2.576, 20.254], [2.81, 7.775, 20.197], [-6.527, 4.631, 20.261], [-1.352, 9.832, 20.242], [-0.298, 6.73, 20.202], [0.756, 3.606, 20.237], [-4.467, 8.789, 20.255], [-3.409, 5.67, 20.312], [-1.324, 4.66, 21.871], [-0.31, 1.51, 21.783], [-5.397, 6.652, 21.938], [-4.462, 3.622, 21.915], [0.764, 8.821, 21.837], [1.783, 5.722, 21.787], [-3.482, 10.892, 21.801], [-2.437, 7.725, 21.956], [-2.336, 2.495, 23.635], [2.799, 7.704, 23.644], [-6.706, 4.642, 23.679], [-1.403, 9.875, 23.491], [-0.27, 6.798, 23.514], [0.824, 3.585, 23.384], [-4.477, 8.872, 23.633], [-3.392, 5.603, 23.765]]}}, {"contact_face": "(110)", "contact_strains_percent": [-0.2, -5.9], "area_angstrom2": 86.3, "formula": "Al20As46In20Pd35Sc37", "electron_barrier_eV": 0.27, "hole_barrier_eV": 1.09, "interface_energy_J_per_m2": 0.03, "k_mesh": [4, 4, 1], "largest_force_eV_per_angstrom": 0.092, "relaxation_settled": true, "thickest_mixed_layer_angstrom": 3.6, "contact_atoms": 72, "contact_atoms_over_3.6_angstrom_from_the_semiconductors": 41, "structure_from_the_learned_potential": {"lattice_angstrom": [[4.156, 8.311, 0.0], [-8.311, 4.156, 0.0], [-0.968, 1.843, 39.75]], "species": ["Pd", "Pd", "Pd", "Pd", "Sc", "Sc", "Sc", "Sc", "Sc", "Pd", "Pd", "Sc", "Pd", "As", "Pd", "As", "As", "Sc", "Sc", "Pd", "Pd", "As", "Sc", "Sc", "As", "As", "Sc", "In", "In", "In", "In", "In", "Sc", "As", "As", "As", "As", "As", "Al", "Al", "Al", "Al", "Al", "As", "As", "As", "As", "As", "In", "In", "In", "In", "In", "As", "As", "As", "As", "As", "Al", "Al", "Al", "Al", "Al", "As", "As", "As", "As", "As", "In", "In", "In", "In", "In", "As", "As", "As", "As", "As", "Al", "Al", "Al", "Al", "Al", "As", "As", "As", "As", "As", "In", "In", "In", "In", "In", "As", "As", "As", "As", "As", "Al", "Al", "Al", "Al", "Al", "Pd", "As", "As", "As", "As", "Sc", "As", "Sc", "Sc", "Sc", "Sc", "Sc", "Sc", "Pd", "Pd", "Pd", "Pd", "Pd", "Pd", "Pd", "Pd", "Pd", "Pd", "Pd", "Pd", "Sc", "Sc", "Sc", "Sc", "Sc", "Sc", "Sc", "Pd", "Sc", "Pd", "Sc", "Pd", "Sc", "Pd", "Sc", "Pd", "Sc", "Pd", "Sc", "Pd", "Sc", "Pd", "Sc", "Pd", "Sc", "Pd", "Sc", "Pd", "Sc", "Pd"], "cartesian_positions_angstrom": [[-1.855, 5.64, -16.194], [3.03, 8.52, -16.164], [-4.758, 7.206, -16.41], [0.028, 9.972, -16.024], [-4.922, 9.993, -16.123], [1.19, 1.7, -16.021], [0.586, 7.228, -15.931], [-4.373, 4.438, -16.044], [-1.604, 2.933, -15.751], [-2.556, 11.354, -15.664], [0.892, 4.484, -15.809], [-2.309, 8.296, -15.443], [-5.778, 5.059, -13.768], [-3.381, 6.128, -13.979], [1.823, 9.419, -13.782], [-3.614, 9.85, -13.68], [-0.241, 8.055, -13.444], [-5.479, 7.862, -13.786], [-0.788, 5.413, -13.421], [0.081, 2.714, -13.616], [2.0, 6.419, -13.766], [-2.271, 3.112, -12.257], [4.184, 8.248, -13.359], [-0.908, 10.666, -13.328], [1.449, 4.529, -11.695], [-6.358, 4.061, -11.456], [-3.848, 5.114, -11.537], [-2.165, 1.227, -10.323], [-1.694, 7.203, -10.89], [2.147, 6.672, -10.185], [-6.334, 6.431, -10.086], [-2.037, 9.951, -10.115], [-0.738, 4.276, -10.248], [-4.072, 2.041, -8.605], [-3.957, 6.218, -8.883], [-0.055, 6.318, -8.624], [-0.154, 2.143, -8.575], [-4.126, 10.374, -8.59], [-4.134, 4.186, -7.36], [-4.136, 8.252, -7.339], [0.029, -0.025, -7.222], [-0.012, 4.242, -7.15], [-0.02, 8.35, -7.195], [-6.182, 4.174, -5.945], [-6.197, 8.292, -5.936], [2.091, 8.303, -5.903], [-2.115, 4.176, -5.902], [-2.112, 8.303, -5.905], [-2.078, 10.389, -4.298], [-6.233, 6.233, -4.298], [2.078, 6.233, -4.298], [-2.078, 2.078, -4.298], [-2.078, 6.233, -4.298], [-4.156, 2.078, -2.695], [-4.156, 6.233, -2.695], [-4.156, 10.389, -2.695], [0.0, 2.078, -2.695], [0.0, 6.233, -2.695], [-4.156, 4.156, -1.348], [-4.156, 8.311, -1.348], [0.0, 0.0, -1.348], [0.0, 4.156, -1.348], [0.0, 8.311, -1.348], [-6.233, 4.156, 0.0], [-6.233, 8.311, 0.0], [2.078, 8.311, 0.0], [-2.078, 4.156, 0.0], [-2.078, 8.311, 0.0], [-2.078, 10.389, 1.603], [-6.233, 6.233, 1.603], [2.078, 6.233, 1.603], [-2.078, 2.078, 1.603], [-2.078, 6.233, 1.603], [-4.156, 2.078, 3.206], [-4.156, 6.233, 3.206], [-4.156, 10.389, 3.206], [0.0, 2.078, 3.206], [0.0, 6.233, 3.206], [-4.156, 4.156, 4.554], [-4.156, 8.311, 4.554], [0.0, 0.0, 4.554], [0.0, 4.156, 4.554], [0.0, 8.311, 4.554], [-6.239, 4.178, 5.878], [-6.232, 8.295, 5.95], [2.075, 8.282, 5.903], [-2.068, 4.147, 5.926], [-2.082, 8.301, 5.926], [-2.137, 10.426, 7.452], [-2.06, 2.038, 7.485], [2.117, 6.236, 7.532], [-2.113, 6.223, 7.525], [-6.171, 6.197, 7.532], [-4.195, 2.271, 9.0], [0.032, 1.826, 9.092], [0.0, 6.243, 9.123], [-4.131, 6.251, 9.197], [-4.151, 10.422, 9.196], [0.042, 3.928, 10.246], [-0.191, 8.564, 10.279], [-4.154, 8.349, 10.539], [-4.037, 4.196, 10.58], [-8.191, 4.108, 10.783], [2.947, 6.386, 11.768], [-1.824, 4.062, 11.791], [1.692, 8.632, 11.822], [1.967, 4.016, 11.865], [-2.097, 8.262, 11.925], [-0.039, 6.275, 12.01], [-6.006, 4.188, 12.119], [-3.182, 10.415, 13.469], [-5.359, 6.337, 13.768], [-0.373, 9.069, 13.924], [0.136, 3.492, 13.93], [-2.561, 4.926, 14.15], [2.361, 7.667, 14.185], [-5.685, 9.103, 14.287], [-2.211, 2.147, 14.46], [-2.86, 7.62, 14.334], [-7.681, 4.904, 14.407], [-4.963, 3.507, 14.419], [-0.118, 6.293, 14.614], [-6.672, 7.004, 16.267], [-1.854, 9.762, 16.243], [-3.963, 5.632, 16.373], [-4.53, 11.089, 16.364], [-1.145, 4.218, 16.495], [0.908, 8.377, 16.513], [-4.262, 8.375, 16.494], [-6.331, 4.217, 16.604], [-0.768, 1.447, 16.601], [-3.593, 2.818, 16.663], [1.322, 5.564, 16.641], [-1.537, 7.042, 16.676], [-2.533, 4.896, 18.949], [-0.095, 6.32, 18.97], [-0.46, 9.086, 18.989], [-2.178, 2.133, 19.02], [-5.292, 6.271, 18.886], [-2.865, 7.655, 19.035], [-3.175, 10.44, 18.863], [-4.968, 3.544, 19.175], [0.252, 3.506, 18.897], [-5.605, 9.054, 18.978], [2.37, 7.688, 18.875], [-7.679, 4.898, 19.106], [-3.579, 2.846, 21.425], [-1.169, 4.192, 21.356], [-1.428, 6.934, 21.421], [0.968, 8.4, 21.291], [-6.427, 4.151, 21.537], [-3.905, 5.585, 21.37], [-4.186, 8.365, 21.279], [-1.836, 9.742, 21.5], [-0.742, 1.461, 21.346], [-6.639, 7.005, 21.258], [1.264, 5.614, 21.262], [-4.601, 11.1, 21.241]]}, "structure_relaxed_in_r2scan": {"lattice_angstrom": [[4.156, 8.311, 0.0], [-8.311, 4.156, 0.0], [-0.977, 1.826, 39.86]], "species": ["Pd", "Pd", "Pd", "Pd", "Sc", "Sc", "Sc", "Sc", "Sc", "Pd", "Pd", "Sc", "Pd", "As", "Pd", "As", "As", "Sc", "Sc", "Pd", "Pd", "As", "Sc", "Sc", "As", "As", "Sc", "In", "In", "In", "In", "In", "Sc", "As", "As", "As", "As", "As", "Al", "Al", "Al", "Al", "Al", "As", "As", "As", "As", "As", "In", "In", "In", "In", "In", "As", "As", "As", "As", "As", "Al", "Al", "Al", "Al", "Al", "As", "As", "As", "As", "As", "In", "In", "In", "In", "In", "As", "As", "As", "As", "As", "Al", "Al", "Al", "Al", "Al", "As", "As", "As", "As", "As", "In", "In", "In", "In", "In", "As", "As", "As", "As", "As", "Al", "Al", "Al", "Al", "Al", "Pd", "As", "As", "As", "As", "Sc", "As", "Sc", "Sc", "Sc", "Sc", "Sc", "Sc", "Pd", "Pd", "Pd", "Pd", "Pd", "Pd", "Pd", "Pd", "Pd", "Pd", "Pd", "Pd", "Sc", "Sc", "Sc", "Sc", "Sc", "Sc", "Sc", "Pd", "Sc", "Pd", "Sc", "Pd", "Sc", "Pd", "Sc", "Pd", "Sc", "Pd", "Sc", "Pd", "Sc", "Pd", "Sc", "Pd", "Sc", "Pd", "Sc", "Pd", "Sc", "Pd"], "cartesian_positions_angstrom": [[-1.882, 5.646, -16.2], [3.03, 8.54, -16.18], [-4.712, 7.19, -16.432], [0.056, 10.011, -16.029], [-4.898, 10.0, -16.13], [1.206, 1.719, -16.08], [0.601, 7.255, -15.922], [-4.361, 4.457, -16.06], [-1.571, 2.952, -15.811], [-2.539, 11.353, -15.681], [0.898, 4.515, -15.795], [-2.293, 8.273, -15.332], [-5.756, 5.09, -13.784], [-3.344, 6.131, -13.901], [1.819, 9.452, -13.785], [-3.622, 9.869, -13.653], [-0.224, 8.038, -13.401], [-5.448, 7.853, -13.815], [-0.741, 5.396, -13.452], [0.098, 2.725, -13.647], [2.028, 6.422, -13.753], [-2.256, 3.101, -12.204], [4.169, 8.301, -13.449], [-0.945, 10.655, -13.312], [1.484, 4.485, -11.707], [-6.369, 4.09, -11.47], [-3.84, 5.103, -11.5], [-2.203, 1.215, -10.274], [-1.652, 7.26, -11.029], [2.093, 6.65, -10.19], [-6.332, 6.409, -10.064], [-2.056, 9.978, -10.156], [-0.668, 4.265, -10.256], [-4.118, 2.038, -8.562], [-3.967, 6.202, -8.83], [-0.097, 6.286, -8.58], [-0.17, 2.147, -8.549], [-4.146, 10.363, -8.6], [-4.157, 4.182, -7.344], [-4.142, 8.249, -7.345], [0.02, -0.041, -7.23], [-0.01, 4.243, -7.131], [-0.041, 8.333, -7.187], [-6.204, 4.167, -5.921], [-6.193, 8.293, -5.914], [2.081, 8.302, -5.897], [-2.123, 4.171, -5.884], [-2.126, 8.303, -5.885], [-2.078, 10.389, -4.298], [-6.233, 6.233, -4.298], [2.078, 6.233, -4.298], [-2.078, 2.078, -4.298], [-2.078, 6.233, -4.298], [-4.156, 2.078, -2.695], [-4.156, 6.233, -2.695], [-4.156, 10.389, -2.695], [0.0, 2.078, -2.695], [0.0, 6.233, -2.695], [-4.156, 4.156, -1.348], [-4.156, 8.311, -1.348], [0.0, 0.0, -1.348], [0.0, 4.156, -1.348], [0.0, 8.311, -1.348], [-6.233, 4.156, 0.0], [-6.233, 8.311, 0.0], [2.078, 8.311, 0.0], [-2.078, 4.156, 0.0], [-2.078, 8.311, 0.0], [-2.078, 10.389, 1.603], [-6.233, 6.233, 1.603], [2.078, 6.233, 1.603], [-2.078, 2.078, 1.603], [-2.078, 6.233, 1.603], [-4.156, 2.078, 3.206], [-4.156, 6.233, 3.206], [-4.156, 10.389, 3.206], [0.0, 2.078, 3.206], [0.0, 6.233, 3.206], [-4.156, 4.156, 4.554], [-4.156, 8.311, 4.554], [0.0, 0.0, 4.554], [0.0, 4.156, 4.554], [0.0, 8.311, 4.554], [-6.239, 4.179, 5.871], [-6.234, 8.295, 5.926], [2.074, 8.293, 5.882], [-2.072, 4.148, 5.907], [-2.083, 8.306, 5.908], [-2.146, 10.425, 7.466], [-2.061, 2.042, 7.49], [2.124, 6.241, 7.514], [-2.129, 6.224, 7.518], [-6.181, 6.202, 7.54], [-4.198, 2.282, 8.988], [0.023, 1.823, 9.091], [-0.003, 6.24, 9.062], [-4.139, 6.27, 9.187], [-4.17, 10.419, 9.18], [0.004, 3.95, 10.203], [-0.178, 8.539, 10.219], [-4.164, 8.36, 10.561], [-4.055, 4.212, 10.579], [-8.228, 4.097, 10.807], [2.967, 6.327, 11.738], [-1.846, 4.1, 11.733], [1.693, 8.59, 11.75], [1.923, 4.0, 11.806], [-2.068, 8.294, 11.864], [-0.024, 6.275, 11.995], [-6.03, 4.211, 12.077], [-3.143, 10.403, 13.457], [-5.349, 6.346, 13.722], [-0.338, 9.091, 13.904], [0.134, 3.478, 13.923], [-2.549, 4.916, 14.121], [2.388, 7.679, 14.127], [-5.684, 9.114, 14.251], [-2.184, 2.145, 14.48], [-2.846, 7.595, 14.292], [-7.645, 4.881, 14.402], [-4.987, 3.531, 14.403], [-0.111, 6.292, 14.582], [-6.663, 7.001, 16.209], [-1.856, 9.754, 16.164], [-3.966, 5.628, 16.315], [-4.529, 11.084, 16.311], [-1.132, 4.225, 16.47], [0.906, 8.358, 16.468], [-4.253, 8.367, 16.471], [-6.323, 4.204, 16.614], [-0.756, 1.429, 16.635], [-3.608, 2.822, 16.677], [1.329, 5.561, 16.644], [-1.539, 7.056, 16.688], [-2.546, 4.9, 18.946], [-0.1, 6.31, 19.066], [-0.452, 9.097, 19.002], [-2.166, 2.144, 19.093], [-5.275, 6.27, 18.877], [-2.834, 7.668, 19.133], [-3.17, 10.449, 18.849], [-4.97, 3.539, 19.296], [0.272, 3.498, 18.896], [-5.6, 9.058, 19.054], [2.366, 7.688, 18.897], [-7.663, 4.9, 19.207], [-3.563, 2.858, 21.517], [-1.136, 4.21, 21.292], [-1.416, 6.946, 21.53], [0.972, 8.395, 21.364], [-6.415, 4.16, 21.643], [-3.893, 5.608, 21.389], [-4.17, 8.382, 21.362], [-1.811, 9.757, 21.513], [-0.745, 1.465, 21.425], [-6.626, 7.011, 21.282], [1.279, 5.616, 21.356], [-4.596, 11.121, 21.248]]}}], "notes_on_the_results": {"notes": ["in cells 1 and 2 the two interfaces together are rich in the semiconductor's anions, as the search could choose among a face's endings and add atoms; a real contact with fewer to draw on could have another barrier", "in all of its cells the two crystals have mixed, so the interface isn't abrupt: the barrier there is that of the mixed layer found, and not of the contact's own crystal and face, and the interface energy includes the heat of that reaction, as far as this thin cell and short search let it go", "the search could add or remove atoms at the chemical potentials given, as if from a reservoir, and the interface energy includes what that gained; had the two crystals been their only source, with pure elements left over or the alloy's proportions shifted, the same cells would give 0.55 J/m², or less if those elements reacted in turn", "along (001) this ordered alloy is a stack of pure planes, and the search tried only three of each face's four endings, so which parent compound's layer meets the contact, and a surplus of up to a plane, may come from that limit or from only a slight preference"]}, "run_times": ["structure search with the learned potential PET-MAD, 3 runs (157 to 169 atoms): 650 to 846 s each on 16 vCPUs (AMD EPYC).", "r²SCAN relaxation in our DFT code, 2 runs (157 to 158 atoms): 194 to 262 s each on 16 vCPUs (AMD EPYC).", "r²SCAN single point in our DFT code (157 atoms): 466 s on 60 vCPUs (AMD EPYC).", "r²SCAN single point in our DFT code (158 atoms): 169 s on 60 vCPUs (AMD EPYC)."]}